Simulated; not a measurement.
{"compound": "Fe(C8H15N2O)2", "formula": "C16H30FeN4O2", "g_per_mol": 366.3, "ligands_with_charges_guessed_from_their_bond_lengths": {"C8H15N2O": "CC([O-])=C(C)N=NC(C)(C)C, bound by 1 N and 1 O"}, "crystal": "The start is a measured structure (at 100 K, Lakmal C. Kalutarage et al., 2013, doi:10.1021/ic400337m; COD 4334728). As it's used here, it's in P2_1 and is made of molecules, with 6 C16H30FeN4O2 in a primitive cell.", "method": "Plane-wave PAW DFT in VASP 6.6.1, at 520 eV, without spin–orbit coupling. rev-vdW-DF2 relaxed the crystal, with its cell and in its starting symmetry unless a mode at Γ proved clearly unstable, and the free molecule. r²SCAN-D4, r²SCAN+rVV10 and, in all but the dearest crystals, PBE0-D4 are single points on those structures. The compound is taken to stay this crystal and to evaporate whole: melting, other crystal forms, the loss of a ligand and decomposition weren't calculated, so a value doesn't show that it can be sublimed. Each molecule is in a cube that keeps it over 9 Å from its images, with a dipole correction. The crystal's k-mesh is 2×2×1 for its energies, in a primitive cell of 8.0×11.2×31.2 Å, and repeats over at least 10.5 Å for its relaxation. This crystal has no PBE0-D4, as it would probably have taken over 10 hours on the one machine of 32 CPUs that a run has. No larger or smaller molecule was tried in the vapour. Its vibrations weren't calculated, so it has no vapour pressure, and the crystal's stability is untested.", "known_errors": ["In a check against measurements, rev-vdW-DF2 met our marks for enthalpies and temperatures, but missed our mark for changes between like compounds. They're mostly halides, carbonyls, cyclopentadienyls and β-diketonates, with no amide or alkoxide. Some vibrations, single points and gases' shapes were redone after its first scores.", "On 69 measured crystals the enthalpy's mean error was 13% in rev-vdW-DF2, 13% in r²SCAN-D4, 19% in r²SCAN+rVV10 and 11% in PBE0-D4, with biases of +8%, +3%, +17% and +3%. Part of that is the measurements', as two of one compound differ by 13% on average, in the 39 that have several. In rev-vdW-DF2 the change between 92 like pairs was off by 14 kJ/mol (81% of its mean size), with the right sign in 40 of the 53 changes of 10 kJ/mol or more.", "On 29, the kelvins at which a measured pressure is reached were off by 8%, 12%, 8% and 12%, in that order of methods, and the pressures by a mean 1.0, 1.6, 1.0 and 1.7 powers of ten. For the 16 metal-organics, hypothetical packings included, log10 of the calculated pressure over the measured one averaged +1.2, +1.9, +0.1 and +2.4, and 9 M(acac)3's entropies of sublimation were 12 to 20% too high, which r²SCAN+rVV10's high enthalpies offset.", "Hypothetical packings were off by 24% in 25 enthalpies and 15% in 6 temperatures, in rev-vdW-DF2. The worst temperature, ZrBr4's, was off by -44%.", "A second DFT program, our DFT code, repeated 44 early crystals' static energies on the same structures. It differed by a mean 1.5% in r²SCAN+rVV10, but was always lower in rev-vdW-DF2: by 4 to 7% for compounds with carbon, and by up to 18% for halides.", "In small crystals, 680 eV (six tested) or finer grids (five) moved the static energies by 0.6% at most. Another 3 Å on the least vacuum and the mesh's least repeat (eleven) moved them by up to 0.3%, or 2% in SbI3. A larger cell for the vibrations moved six crystals' entropies by up to 1.6%, and their lowest optical modes by up to 7%, but in 39 whose first cell had forces of over 0.04 eV/Å it moved the entropy by up to 6%, and in 17 of those a low mode by 10 to 58%. ", "For a random 30 early molecules of over 35 atoms, a longer search of the gas's shapes, from another seed, gained at most 0.6 kJ/mol (0.3% of the static energy). "], "spin": {"net_unpaired_electrons": "4", "about": "The lowest that was found in r²SCAN, for the molecule in its starting shape. It's held in both phases, with the crystal's molecules parallel.", "others_in_kJ_per_mol_above_it": {"2": 84, "0": 154}}, "sublimation": [{"change": "Fe(C8H15N2O)2, crystal → Fe(C8H15N2O)2, gas", "static_energy_kJ_per_mol": {"rev-vdW-DF2": 127.0, "r²SCAN-D4": 115.1, "r²SCAN+rVV10": 133.8, "range": "18.7 kJ/mol, 15% of their mean size"}, "enthalpy_at_298_K_kJ_per_mol_guessed_as_2RT_less": {"rev-vdW-DF2": 122.0, "r²SCAN-D4": 110.1, "r²SCAN+rVV10": 128.9, "range": "18.8 kJ/mol, 16% of their mean size"}}], "parts_of_the_first_static_energy_kJ_per_mol": {"parting_the_rigid_molecules_in_rev-vdW-DF2": 136.2, "their_relaxing_in_the_gas_in_rev-vdW-DF2": -9.2, "the_D4_term_of_r²SCAN-D4": 79.6}, "in_rev-vdW-DF2": {"mean_bonds_Å": {"measured": {"Fe–O": 1.919, "Fe–N": 1.987}, "relaxed_crystal": {"Fe–O": 1.907, "Fe–N": 1.965}, "gas": {"Fe–O": 1.904, "Fe–N": 1.969}}, "crystal": {"density_g_per_cm3": 1.302, "short_contacts_between_molecules_Å": {"H···H": 2.05, "N···H": 2.64, "C···H": 2.76, "Fe···C": 3.68}, "space_group": "P2_1", "hall_symbol": "P 2yb", "cell_Å_and_degrees": [11.171, 8.037, 31.216, 90.0, 90.023, 90.0], "fractional_sites": "Fe 0.3185 0.1695 0.0822; Fe 0.6864 0.6413 0.2513; Fe 0.2930 0.1061 0.4204; O 0.4094 0.9923 0.1065; O 0.4026 0.3410 0.0528; O 0.5879 0.8039 0.2785; O 0.6097 0.4754 0.2174; O 0.3739 0.2939 0.3963; O 0.3922 0.9404 0.4457; N 0.2534 0.1407 0.1722; N 0.2216 0.1911 0.9957; N 0.2403 0.2214 0.1366; N 0.2204 0.1138 0.0322; N 0.7471 0.6503 0.3424; N 0.7948 0.6440 0.1659; N 0.7610 0.5761 0.3058; N 0.7895 0.7123 0.2035; N 0.2118 0.1497 0.3321; N 0.2304 0.0771 0.5111; N 0.2104 0.0576 0.3663; N 0.2127 0.1550 0.4753; C 0.3252 0.0055 0.1769; C 0.2921 0.3244 0.9871; C 0.4014 0.9362 0.1455; C 0.3811 0.3931 0.0140; C 0.3244 0.9335 0.2217; C 0.2748 0.3962 0.9427; C 0.4847 0.7951 0.1562; C 0.4618 0.5286 0.9978; C 0.1235 0.4297 0.0966; C 0.0528 0.3370 0.1684; C 0.2415 0.5098 0.1617; C 0.0342 0.9801 0.0033; C 0.2240 0.8164 0.0162; C 0.1028 0.9246 0.0779; C 0.1634 0.3743 0.1413; C 0.1441 0.9593 0.0320; C 0.6748 0.7839 0.3484; C 0.7272 0.5121 0.1539; C 0.5962 0.8546 0.3180; C 0.6358 0.4349 0.1781; C 0.6771 0.8517 0.3936; C 0.7502 0.4525 0.1087; C 0.5119 0.9914 0.3310; C 0.5591 0.3028 0.1579; C 0.7509 0.2769 0.3186; C 0.9322 0.4365 0.3436; C 0.8975 0.3958 0.2654; C 0.8005 0.0071 0.1837; C 0.8795 0.9083 0.2544; C 0.9904 0.8354 0.1877; C 0.8365 0.4216 0.3088; C 0.8663 0.8658 0.2069; C 0.2786 0.2894 0.3277; C 0.3034 0.9434 0.5154; C 0.3592 0.3558 0.3582; C 0.3823 0.8794 0.4841; C 0.2708 0.3683 0.2838; C 0.3041 0.8697 0.5600; C 0.4375 0.5014 0.3469; C 0.4664 0.7397 0.4950; C 0.0026 0.9518 0.3632; C 0.1670 0.7827 0.3967; C 0.1629 0.8236 0.3171; C 0.0504 0.2985 0.5174; C 0.2280 0.4545 0.4885; C 0.0712 0.3402 0.4386; C 0.1352 0.9033 0.3605; C 0.1395 0.3114 0.4804; H 0.2728 0.0163 0.2427; H 0.4151 0.9201 0.2351; H 0.2823 0.8091 0.2228; H 0.2114 0.3182 0.9247; H 0.3593 0.4021 0.9244; H 0.2383 0.5241 0.9437; H 0.4496 0.7128 0.1813; H 0.5711 0.8448 0.1678; H 0.5032 0.7226 0.1270; H 0.4122 0.6273 0.9810; H 0.5125 0.5827 0.0246; H 0.5259 0.4771 0.9743; H 0.2001 0.4629 0.0760; H 0.0708 0.3323 0.0805; H 0.0667 0.5411 0.0997; H 0.9963 0.4490 0.1707; H 0.0780 0.2961 0.2007; H 0.9996 0.2376 0.1532; H 0.3205 0.5332 0.1414; H 0.1910 0.6271 0.1646; H 0.2722 0.4708 0.1937; H 0.0595 0.0023 0.9698; H 0.9801 0.0864 0.0144; H 0.9782 0.8676 0.0052; H 0.1745 0.6979 0.0163; H 0.3026 0.8023 0.0373; H 0.2554 0.8420 0.9833; H 0.1785 0.9019 0.0999; H 0.0462 0.8124 0.0780; H 0.0493 0.0286 0.0906; H 0.7274 0.7656 0.4142; H 0.5866 0.8671 0.4071; H 0.7213 0.9748 0.3952; H 0.6696 0.4609 0.0883; H 0.7802 0.3214 0.1078; H 0.8202 0.5297 0.0940; H 0.4754 0.0527 0.3023; H 0.5554 0.0843 0.3516; H 0.4361 0.9401 0.3496; H 0.6134 0.2023 0.1438; H 0.5058 0.3556 0.1314; H 0.4981 0.2503 0.1820; H 0.7034 0.3010 0.3489; H 0.8006 0.1591 0.3218; H 0.6844 0.2624 0.2927; H 0.9924 0.3282 0.3420; H 0.8928 0.4432 0.3757; H 0.9862 0.5494 0.3387; H 0.8323 0.3787 0.2392; H 0.9540 0.2836 0.2667; H 0.9556 0.5021 0.2573; H 0.7898 0.9772 0.1495; H 0.8503 0.1247 0.1868; H 0.7111 0.0255 0.1980; H 0.9381 0.0177 0.2578; H 0.9203 0.8049 0.2723; H 0.7927 0.9392 0.2692; H 0.9836 0.7998 0.1538; H 0.0363 0.7348 0.2052; H 0.0454 0.9489 0.1903; H 0.3583 0.3686 0.2672; H 0.2398 0.4986 0.2850; H 0.2078 0.2970 0.2639; H 0.2599 0.9568 0.5821; H 0.3956 0.8470 0.5719; H 0.2557 0.7497 0.5615; H 0.5071 0.4641 0.3236; H 0.4822 0.5487 0.3758; H 0.3863 0.6024 0.3317; H 0.5011 0.6833 0.4654; H 0.4233 0.6436 0.5148; H 0.5431 0.7871 0.5137; H 0.9814 0.0433 0.3381; H 0.9816 0.0068 0.3946; H 0.9449 0.8418 0.3587; H 0.1531 0.8400 0.4284; H 0.2608 0.7410 0.3945; H 0.1087 0.6725 0.3949; H 0.1169 0.7028 0.3145; H 0.2599 0.8025 0.3136; H 0.1338 0.9036 0.2906; H 0.9948 0.4118 0.5180; H 0.0953 0.2843 0.5485; H 0.9906 0.1910 0.5128; H 0.2912 0.4672 0.4616; H 0.2790 0.4306 0.5181; H 0.1800 0.5735 0.4922; H 0.0090 0.2368 0.4321; H 0.1320 0.3527 0.4109; H 0.0182 0.4554 0.4409"}, "gas": {"Fe(C8H15N2O)2": {"search": "The learned potential OrbMol-v2 relaxed 24 shaken starts, with any groups turned, and no other isomer tried. DFT relaxed the shape that it has in the crystal's start, and the potential's lowest. They ended within 0.3 kJ/mol.", "ligand_atoms_at_bonding_distance": "Fe has 2 N and 2 O", "dipole_D_in_r²SCAN": 0.15, "structure_Å": "Fe 0.399 -0.424 0.006; O 0.450 -1.776 -1.334; O 1.727 -0.537 1.365; N -2.252 -1.635 -0.192; N 1.765 2.152 0.185; N -1.476 -0.823 0.457; N 0.917 1.417 -0.465; C -1.858 -2.387 -1.244; C 2.478 1.728 1.253; C -0.551 -2.472 -1.774; C 2.476 0.426 1.802; C -2.956 -3.237 -1.840; C 3.385 2.782 1.846; C -0.252 -3.417 -2.908; C 3.386 0.088 2.953; C -1.205 0.748 2.329; C -3.368 0.656 1.054; C -2.699 -1.252 2.564; C -0.642 1.215 -2.355; C -0.437 3.386 -1.109; C 1.448 2.581 -2.582; C -2.197 -0.165 1.606; C 0.320 2.160 -1.633; H -3.893 -3.029 -1.309; H -2.745 -4.317 -1.752; H -3.113 -3.026 -2.911; H 3.169 2.967 2.912; H 3.241 3.722 1.299; H 4.450 2.504 1.776; H -0.846 -3.164 -3.802; H -0.508 -4.456 -2.643; H 0.814 -3.360 -3.158; H 3.157 0.709 3.835; H 3.261 -0.970 3.217; H 4.442 0.276 2.699; H -0.368 0.171 2.751; H -0.798 1.517 1.653; H -1.716 1.264 3.156; H -3.914 1.140 1.879; H -4.061 0.007 0.501; H -3.004 1.443 0.374; H -3.206 -0.793 3.427; H -3.404 -1.920 2.049; H -1.855 -1.855 2.937; H -1.443 0.864 -1.685; H -0.111 0.338 -2.758; H -1.115 1.743 -3.197; H -0.876 3.948 -1.948; H 0.245 4.047 -0.556; H -1.253 3.080 -0.435; H 2.003 1.697 -2.935; H 2.149 3.252 -2.068; H 1.031 3.102 -3.458"}}}, "run_times": ["r²SCAN single point on a molecule, to choose its spin, in VASP, 3 runs (53 atoms): 79 to 325 s each on 16 vCPUs (AMD EPYC, Intel Xeon).", "rev-vdW-DF2 relaxation of a crystal and its cell in VASP, 3 runs (318 atoms): 4,906 to 11,504 s each on 32 vCPUs (AMD EPYC).", "single points on a crystal, up to r²SCAN+rVV10, in VASP (318 atoms): 4,097 s on 32 vCPUs (AMD EPYC).", "rev-vdW-DF2 single point on a molecule in its crystal's shape, in VASP, 3 runs (53 atoms): 1,942 to 2,948 s each on 16 vCPUs (AMD EPYC).", "a search of a molecule's shapes, with the learned potential OrbMol-v2 (53 atoms): 114 s on 8 vCPUs (AMD EPYC).", "rev-vdW-DF2 relaxation of a molecule in VASP, 2 runs (53 atoms): 1,350 to 2,941 s each on 16 vCPUs (AMD EPYC, Intel Xeon).", "single points on a molecule, up to r²SCAN+rVV10, in VASP (53 atoms): 2,963 s on 16 vCPUs (Intel Xeon).", "single points on a molecule, up to PBE0, in VASP (53 atoms): 3,185 s on 16 vCPUs (Intel Xeon)."]}